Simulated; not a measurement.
{"formula": "CdVO3Cl", "space_group": "Pnma", "property": "elastic stiffness", "method": {"name": "r²SCAN, from the stresses under strains of about 1% with the atoms relaxed, at 0 K", "program": "dft", "known_error": "In our tests of r²SCAN on semiconductors and insulators without moments, the bulk modulus was typically 6% from the measured one (167 crystals), and the shear modulus 4%, mostly too high (57)."}, "notes": ["The constants are the independent ones, in Voigt's notation, with x along a and y in the plane of a and b.", "The first three moduli are a polycrystal's, as Hill's means of Reuss's and Voigt's bounds, and they give the sound speeds and the Debye temperature. The hydrostatic bulk modulus is a single crystal's, in the limit of zero pressure. The minimum conductivity is Cahill's estimate of what vibrations alone would carry in the same solid fully disordered, at high temperature, and isn't the crystal's.", "An elastically stable crystal can still have unstable vibrations.", "The remaining notes are on the crystal's structure and ground state.", "In our tests on thirteen oxides of pentavalent V, the gap in r²SCAN was from 13% narrower than the measured one to 30% wider, and more often wider."], "caution": "Some of these results are doubtful; see the notes after them.", "values": {"bulk_modulus_GPa": 48.1, "shear_modulus_GPa": 23.8, "young_modulus_GPa": 61.2, "poisson_ratio": 0.29, "elastically_stable": true, "elastic_constants_GPa": {"C11": 42.7, "C12": 24.8, "C13": 33.0, "C22": 160, "C23": 54.1, "C33": 79.4, "C44": 28.4, "C55": 29.7, "C66": 17.8}, "density_g_per_cm3": 4.14, "hydrostatic_bulk_modulus_GPa": 40.0, "bulk_modulus_bounds_GPa": [40.0, 56.2], "shear_modulus_bounds_GPa": [21.0, 26.5], "universal_anisotropy_index": 1.7, "bulk_over_shear_modulus": 2.02, "young_moduli_along_x_y_z_GPa": [28.9, 123, 45.5], "linear_compressibilities_along_x_y_z_per_TPa": [20.0, 2.21, 2.78], "longitudinal_sound_speed_km_per_s": 4.39, "transverse_sound_speed_km_per_s": 2.39, "mean_sound_speed_km_per_s": 2.67, "debye_temperature_K": 312, "minimum_lattice_thermal_conductivity_W_per_m_K": 0.79}, "structure": {"cell": {"a": 15.822, "b": 3.643, "c": 6.864}, "sites": [["Cd", "4c", 0.1676, 0.25, 0.0769], ["V", "4c", 0.4962, 0.25, 0.8181], ["O", "4c", 0.0088, 0.25, 0.3953], ["O", "4c", 0.0786, 0.25, 0.822], ["O", "4c", 0.4074, 0.25, 0.6819], ["Cl", "4c", 0.2307, 0.25, 0.4401]], "relaxed_in": "r²SCAN", "starting_structure": "a calculated one from the Materials Project"}, "ground_state": {"method": "r²SCAN", "program": "dft", "energy_above_hull_meV_per_atom": 4, "magnetic_order": "none"}, "notes_on_the_results": {"notes": ["The crystal is so anisotropic that its polycrystal's bulk modulus, and what follows from that, is only a rough guide."]}, "run_times": {"this_property": ["r²SCAN relaxation in a fixed cell for the elastic constants, 7 runs (24 atoms, 48 k-points): from 12 s to 63 s (both of those: 5 steps) on 16 vCPUs, summing to 4.7 min."]}}